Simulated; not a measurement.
{"formula": "Mg3In4Ga", "space_group": "I4/mmm", "property": "Bader charges", "method": {"name": "r²SCAN, with Bader's analysis of the density", "program": "our DFT code", "known_error": "In our tests on over 100 crystals, our DFT code's and VASP's mean charges of an element differed by 0.01 e in the median, and by about 0.3 e at most, in perchlorates, where our DFT code's match a calculation with all the electrons."}, "notes": ["Sites are numbered by element in the order of the structure's list, and are given only where an element's atoms differ by 0.05 e or more.", "A Bader charge is not an oxidation state: in a salt it's usually smaller, and in an alloy it also counts how the atoms share the space.", "Our own script averages the atoms' charges, and gives any maximum of the density on a bond between two like atoms of a non-metal or metalloid to those atoms.", "Electrons between the atoms, as in an electride, count as an atom's unless the density has a maximum there."], "structure": {"cell": {"a": 4.528, "c": 17.592}, "sites": [["Mg", "2a", 0, 0, 0], ["Mg", "4e", 0, 0, 0.2488], ["In", "8g", 0, 0.5, 0.1251], ["Ga", "2b", 0, 0, 0.5]], "relaxed_in": "r²SCAN", "starting_structure": "a calculated one from the Alexandria database"}, "values": {"mean_charges_e": {"Mg": 1.42, "In": -0.95, "Ga": -0.49}, "charges_of_unlike_sites_e": {"Mg1": 1.48, "Mg2": 1.39}, "mean_basin_volumes_Å3": {"Mg": 8.2, "In": 32.7, "Ga": 24.7}}, "ground_state": {"method": "r²SCAN", "program": "our DFT code", "energy_above_hull_meV_per_atom": 51, "magnetic_order": "none"}, "notes_on_the_results": {"notes": ["The remaining notes are on the crystal's structure and ground state.", "The crystal's relaxation began in space group C2/m with 8 atoms in the primitive cell, and ended within 0.03 Å of the higher symmetry of space group I4/mmm."]}, "run_times": {"this_property": ["Our DFT code, r²SCAN single point with Bader charges (8 atoms, 512 k-points): 13 s on 16 vCPUs (AMD EPYC)."]}}